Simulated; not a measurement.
{"step": "CH3NH* → CH3N* + H*", "face": "Ni₂Al₃(10-11)", "about": "Part of a network of reactions for the thermal atomic layer deposition of Ni2Al3 on itself. The slab was cut from the crystal at rev-vdW-DF2's lattice (a = 4.023, c = 4.895 Å), and is 8.5 Å thick, with its lowest 56% of atoms held and Al outermost. In rev-vdW-DF2 it had the lowest surface energy of 27 endings of 9 low-index faces that aren't polar, each in its smallest cell, at chemical potentials midway between those of the film's equilibria with its two neighbouring solids. In rev-vdW-DF2's tests of this slab with Cl, CO and an adatom, a finer k-mesh than the energies' moved an energy of adsorption by up to 0.01 eV (0.9%), a wider cell (where the site was the same) by 0.01 eV (0.9%), and more held layers by 0.04 eV (2.9%), where the percentages are of those energies' mean size.", "method": "Plane-wave PAW DFT in our DFT code. rev-vdW-DF2 made the structures and vibrations, from starts that learned potentials proposed, and r²SCAN+rVV10, optB88-vdW and RPBE are single points on those structures. optB88-vdW is close kin to rev-vdW-DF2, so their agreement shows little, and RPBE has no dispersion, so it binds large fragments too weakly. A star marks what is adsorbed. Each fragment is alone in its cell on a clean face, where a film that grows is crowded and rough. Energies are electronic, with no zero-point energy unless they say so. The slab is Al60Ni30, with its lowest 50 atoms held, in a cell of 1.21 nm² by 25 Å, with a dipole correction. Its k-mesh is 2×2 shifted for structures and 3×3 for energies, which are extrapolated from a Gaussian smearing of 0.2 eV. Each energy had a search for lower electronic states. rev-vdW-DF2's also tested for a magnet, and the other methods have spin only where it found one. Wavenumbers are with the slab held still, so by the reduced mass the stretch of a bond to one of its atoms is too low, by up to about half where that atom is much the lighter. Reactants and products are each at their lowest found, and apart, from runs that aren't among those timed here. Atoms count as bonded within 1.22 times the sum of their covalent radii plus 0.1 Å, and hollows of different stacking aren't told apart.", "search": "The learned potential PET-MAD began 18 scans and 40 guesses with the bonds half made, and refined the lowest, which it also tried at 24 other places. Another learned potential climbed from 32 copies of the lowest tops. DFT tried 2 of the lowest paths, and a lower one may exist. Moves between sites and conformers are taken to be faster than the step. One calculator jumped between all these structures, which is the likely cause of any warning on its trajectory's energy.", "known_errors": ["Against 15 barriers of small molecules on Ru, Rh, Ir and NiAl, derived from measurements (three are those of functionals that match molecular beams, one of them RPBE), the mean absolute error was 0.41 eV (46% of the mean size) in rev-vdW-DF2, 0.50 (55%) in r²SCAN+rVV10, 0.35 (39%) in optB88-vdW and 0.16 (18%) in RPBE. On average rev-vdW-DF2 put the 7 from the gas 0.56 eV (77%) too low, the 5 splittings on the surface 0.29 eV (31%) too low and the 3 recombinations 0.28 eV (22%) too high. In rev-vdW-DF2, 29 differences between them of over 0.2 eV (0.87 on average) were 58% off, and 86% had the right sign. So rev-vdW-DF2 missed our pass mark (0.2 eV and 25%, with differences under 50% off and 85% right in sign). RPBE met it. Trends between faces are barely tested. No measured case had a halogen, a precursor or a large ligand, or was on Mo or a silicide.", "A random 162 steps were searched again on PET-MAD alone, about three times as hard and from another seed. In rev-vdW-DF2 its top was over 0.1 eV lower (about 14% of a typical barrier) in 24, and that much higher in 11. Only 10 of the lower ones were converged saddles that lead to the products, and those were at most 0.5 eV lower.", "As a test of the program alone, VASP made r²SCAN+rVV10 single points on the same structures for 1099 steps of smaller fragments without spin. Its barriers differed from our DFT code's by a mean 0.004 eV (0.6% of their mean size), and by at most 0.03."], "outcome": "The top is a saddle that was converged on DFT's forces, with a negative curvature along its mode. DFT relaxations from its two sides gave the structures before and after it. Those could stop at 0.05 eV/Å, so either may be a shelf and no true minimum.", "top_above_the_reactants_eV": {"rev-vdW-DF2": 1.51, "r²SCAN+rVV10": 1.6, "optB88-vdW": 1.49, "RPBE": 1.69, "range": "0.20 eV, 13% of their mean size (0.11 eV without RPBE)"}, "reaction_energy_eV": {"rev-vdW-DF2": -0.03, "r²SCAN+rVV10": -0.03, "optB88-vdW": -0.11, "RPBE": 0.14, "range": "0.25 eV, of values near zero (0.08 eV without RPBE)", "signs": "differ, but only by RPBE's"}, "rates": {"about": "By transition-state theory, at kT/h over the highest in free energy of the top and the two sides, with no tunnelling, diffusion or count of equivalent paths. Where two fragments meet, a constant is per site, and is to be multiplied by both coverages. The adsorbate's atoms vibrate harmonically on a rigid slab, with imaginary modes and those under 50 cm⁻¹ raised to that, which understates the entropy of what is loosely bound.", "°C": [200, 300, 400], "forward": {"rev-vdW-DF2_zero_point_change_to_the_top_eV": -0.23, "rev-vdW-DF2_prefactor_over_the_top_at_300_°C_per_s": "2.2e+13", "log10_rate_constant_per_s": {"rev-vdW-DF2": [-0.4, 2.1, 3.8], "r²SCAN+rVV10": [-1.3, 1.3, 3.2], "optB88-vdW": [-0.2, 2.3, 4.0], "RPBE": [-2.3, 0.5, 2.5], "range": [2.1, 1.8, 1.5], "range_without_RPBE": [1.1, 1.0, 0.8]}}, "backward": {"rev-vdW-DF2_zero_point_change_to_the_top_eV": -0.06, "rev-vdW-DF2_prefactor_over_the_top_at_300_°C_per_s": "1.6e+13", "log10_rate_constant_per_s": {"rev-vdW-DF2": [-2.6, 0.2, 2.2], "r²SCAN+rVV10": [-3.5, -0.6, 1.5], "optB88-vdW": [-3.2, -0.3, 1.7], "RPBE": [-2.7, 0.1, 2.1], "range": [0.9, 0.8, 0.7], "range_without_RPBE": [0.9, 0.8, 0.7]}}}, "in_rev-vdW-DF2": {"apart": {"CH3NH*": "N to 2 Al", "CH3N*": "N to 3 Al", "H*": "H to 1 Al"}, "along_the_path": {"before": {"eV_against_the_top_on_the_structures_mesh": -1.11, "parting_N5–H6_Å": 1.03, "bonded": "N to 2 Al"}, "top": {"eV_against_the_top_on_the_structures_mesh": 0.0, "parting_N5–H6_Å": 1.51, "bonded": "N to 2 Al; H to 2 Al"}, "after": {"eV_against_the_top_on_the_structures_mesh": -0.62, "parting_N5–H6_Å": 2.52, "bonded": "N to 2 Al; H to 2 Al"}}, "at_the_top": {"bonds_to_the_slab_Å": {"N5–Al(s)": [1.87, 1.91], "H6–Al(s)": [1.93, 2.01]}, "own_bonds_Å": {"C1–H2": 1.11, "C1–H3": 1.1, "C1–H4": 1.1, "C1–N5": 1.46}, "bader_charge_e": -1.91, "bader_charges_e": {"C1": 0.35, "H2": -0.01, "H3": 0.0, "H4": -0.01, "N5": -1.69, "H6": -0.55}, "work_function_eV": {"clean": 3.87, "with_it": 3.75}, "largest_move_of_a_slab_atom_Å": 0.27, "wavenumbers_cm-1": "1255i 87 101 142 254 372 465 756 968 1076 1088 1115 1394 1434 1442 2880 2934 2952", "structure_Å": "C1 0.00 0.00 2.78; H2 0.69 0.80 3.12; H3 0.33 -0.94 3.25; H4 -1.00 0.23 3.18; N5 -0.01 -0.10 1.32; H6 -0.38 1.32 0.96; Al(s) 1.46 -0.18 0.11; Al(s) -1.23 -0.80 0.10; Al(s) -1.98 2.06 -0.01; Al(s) 0.63 2.67 0.00"}}, "run_times": ["a search for a fragment's poses with the learned potential PET-MAD (96 atoms): 249 s on 16 vCPUs (AMD EPYC).", "a search for a step's saddles with the learned potential PET-MAD (96 atoms): 741 s on 16 vCPUs (Intel Xeon).", "rev-vdW-DF2 search for a saddle and its ends in our DFT code, with the learned potential PET-MAD choosing the steps (96 atoms): 476 s on 16 vCPUs (AMD EPYC).", "rev-vdW-DF2 relaxation of a slab in our DFT code (90 atoms): 31 s on 16 vCPUs (AMD EPYC).", "rev-vdW-DF2 single point on a slab in our DFT code, with a search for lower electronic states, 3 runs (90 to 96 atoms): 43 to 650 s each on 16 vCPUs (Intel Xeon).", "r²SCAN+rVV10 single point on a slab in our DFT code, with a search for lower electronic states, 2 runs (90 to 96 atoms): 135 to 140 s each on 16 vCPUs (AMD EPYC).", "optB88-vdW single point on a slab in our DFT code, with a search for lower electronic states, 2 runs (90 to 96 atoms): 32 to 55 s each on 16 vCPUs (AMD EPYC).", "RPBE single point on a slab in our DFT code, with a search for lower electronic states, 2 runs (90 to 96 atoms): 42 to 84 s each on 16 vCPUs (AMD EPYC, Intel Xeon).", "searches for saddles and their ends with a learned potential, and not DFT (96 atoms): 30 s on one shared H100.", "rev-vdW-DF2 force constants of an adsorbate by finite differences in our DFT code (96 atoms): 542 s on 16 vCPUs (AMD EPYC)."]}